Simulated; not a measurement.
{"formula": "CaMnGa3", "space_group": "I-4m2", "property": "magnetocrystalline anisotropy and orbital moments", "method": {"name": "r²SCAN with spin–orbit coupling, in the projected form, by second variation, summed by tetrahedra", "program": "dft", "known_error": "On 20 ferromagnetic metals in our tests, given their measured structures and orders, it had the measured easy direction for 16 and the anisotropy constant within a factor of two for 10, but another order can reverse its sign. r²SCAN has no unique form for spins that can tilt. On 60 random magnets with small cells, in the DFT code but with smearing, older PAW data and coarser k-meshes, the spin–orbit part in its multicollinear form, which we trust less, differed from the projected form's by a median of 21%, and had the other sign for 6. In the projected form, second variation came within 10% of self-consistent runs for 56 of the 58 of those that had both."}, "notes": ["The anisotropy is for 0 K, and includes the dipolar energy. We haven't tested the orbital moments against measurements.", "An element's sites are numbered as they come in the structure.", "The remaining notes are on the crystal's structure and ground state.", "r²SCAN can give a metal moments that are too large, or that the real one lacks, and can choose the wrong order."], "structure": {"cell": {"a": 4.174, "c": 11.072}, "sites": [["Ca", "2a", 0, 0, 0], ["Mn", "2c", 0, 0.5, 0.25], ["Ga", "2d", 0, 0.5, 0.75], ["Ga", "4e", 0, 0, 0.3875]], "relaxed_in": "r²SCAN", "starting_structure": "a calculated one from the Alexandria database"}, "values": {"anisotropy_constant_MJ_per_m3": -0.23, "anisotropy_energy_meV_per_magnetic_atom": -0.14, "easy_plane_at_right_angles_to": "c", "direction_is_clear_of_the_k_point_error": true, "orbital_moments_μB": {"spins along c": {"Mn": 0.015, "Ga2": -0.002}, "spins along a": {"Mn": 0.012, "Ga2": -0.001}}}, "ground_state": {"method": "r²SCAN", "program": "dft", "energy_above_hull_meV_per_atom": 28, "magnetic_order": "antiferromagnetic"}, "notes_on_the_results": {"notes": ["In the calculated order, spins are parallel out to 5.90 Å, and opposed in all of the Mn–Mn pairs at 6.27 Å and in none at 8.35 Å. The real crystal's pattern can be another.", "Spin–orbit coupling is added to the collinear state by second variation. In r²SCAN the spin moments within atomic spheres are Mn ±3.84, Ga2 ±0.08 μB.", "The spins lie in the plane at right angles to c. Along c they cost 0.138 meV per magnetic atom more, so K = −0.229 MJ/m³, to within about 0.008 from the k-points and how they are summed.", "In meV per magnetic atom, the energy along a less that along c is made of −0.059 from spin–orbit coupling in second variation with smearing, +0.001 from removing the smearing and −0.080 from the dipolar fields between the atoms (without a sample's shape). Half the change in each element's spin–orbit energy is Ca −0.001, Mn −0.051, Ga −0.006. That splits what two elements cause together equally between them, and would add up to the first part if second order were exact.", "Orbital moments are means over a site's atoms, projected on orthogonalised (Löwdin) atomic orbitals, in second variation, and positive where parallel to the atom's spin.", "The dipolar part is summed over the spin density of the run without spin–orbit coupling. It leaves out each atom's field on itself, taking an atom to be all the points that lie nearest to it. With touching spheres as the atoms, it would be −0.079 meV per magnetic atom, in place of −0.080.", "In its projected form, r²SCAN sees the spin density only along the direction that is being tested, so a tilt of the spins away from that direction has no exchange field.", "The finest k-mesh has 1,600 points. The directions' energies are summed on it by tetrahedra, which have no smearing but converge more slowly with the k-mesh. The density, the spin and orbital moments and the elements' shares have a Gaussian smearing of 0.1 eV. The PAW data and the cutoff, of 528 eV, are the defaults of the DFT code."]}, "run_times": {"this_property": ["r²SCAN single point (10 atoms, 200 k-points, spin-polarised): 22 s on 4 vCPUs (Intel Xeon).", "NumPy and SciPy, dipolar sum over the spin density: 5 s on 4 vCPUs (Intel Xeon).", "r²SCAN single point with force-theorem magnetic anisotropy, continued from the converged state (10 atoms, 200 k-points, 1,600-point k-mesh for the non-self-consistent bands, spin-polarised): 4.3 min on 4 vCPUs (Intel Xeon).", "Together these used 19 vCPU-minutes."]}}